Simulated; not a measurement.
{"formula": "Fe3Al2Si3", "space_group": "P-1", "property": "point defect", "of": {"defect": "As on Si's site", "site": ["Si", "2i", 0.4582, 0.587, 0.6521]}, "method": {"name": "r²SCAN supercell at one k-point, searched from several starting structures in PBEsol, corrected for its size, and set against HSE06's band edges", "program": "VASP 6.6.1, with our DFT code for the band edges and the permittivity, and pydefect 0.10.1 for the correction", "known_error": "Twenty donors' levels were 0.15 eV from measured ones on average, but the seven deeper than 0.1 eV were 0.4 off and the worst 1.4; formation energies were 0.5 eV off for Schottky and Frenkel pairs, nearly all in halides, and a like calculation of neutral oxygen vacancies was 0.8 eV off."}, "notes": ["Charges from +3 to −1 were calculated, in a supercell of 80 atoms whose images lie 9.9 Å apart. There, at one mean-value k-point, away from Γ, VASP relaxed 15 defect structures with PBEsol, and then, with r²SCAN, the best at each charge that the defect held. A relaxation stops, often at its first step in the second functional, once it is predicted to gain under 4 meV more in the first or 8 meV in the second, and that gain is counted. One that runs out of steps may have up to 50 meV left. The size correction (after Kumagai and Oba) uses a static permittivity of 37 to 49 by axis, from our DFT code's perturbation theory with r²SCAN. That functional gives this crystal a direct gap of only 0.43 eV, so the permittivity is a rough one, from a coarse k-mesh that avoids the points of high symmetry. Of three sites it is on the one that is lowest at a charge of +1, by 0.22 and 0.36 eV in PBEsol. Its other charges were started only there, and on another site its levels may differ.", "Only the nearest neighbours are listed, so longer bonds may be left out. HSE06 may make the gap of a non-magnetic compound of Fe far too wide, as it does pyrite's by over 1 eV, so levels may lie nearer one edge or both than is given. The edges' error also passes into the formation energies of charged states, and of those with a shallow or localised carrier.", "The remaining notes are on the crystal's structure and ground state.", "In an intermetallic compound, boride, carbide or silicide of a transition metal, the gap in r²SCAN can be too wide as well as too narrow."], "caution": "Some of these results are doubtful; see the notes after them.", "structure": {"cell": {"a": 4.561, "b": 6.27, "c": 7.392, "alpha": 101.84, "beta": 106.79, "gamma": 100.59}, "sites": [["Fe", "2i", 0.0392, 0.2913, 0.4143], ["Fe", "2i", 0.1345, 0.3181, 0.0569], ["Fe", "2i", 0.3645, 0.028, 0.2328], ["Al", "2i", 0.0505, 0.6443, 0.272], ["Al", "2i", 0.4135, 0.6749, 0.0511], ["Si", "2i", 0.1802, 0.9771, 0.8876], ["Si", "2i", 0.2752, 0.0411, 0.5322], ["Si", "2i", 0.4582, 0.587, 0.6521]], "relaxed_in": "r²SCAN", "starting_structure": "a measured one from the Crystallography Open Database"}, "values": {"host_band_gap_eV": 1.0, "stable_charges": [1, 0], "further_charges_may_be_stable": true, "transition_levels": [{"charges": "+1/0", "above_valence_band_eV": null, "below_conduction_band_eV": null}], "formation_energy_with_fermi_level_at_valence_band_top_eV": {"+1": 1.14, "0": null}, "formation_energy_with_fermi_level_in_mid_gap_eV": 1.64, "growth_for_these_energies": {"favours_the_defect": "most", "chemical_potentials_from_elements_at_0_K_eV": {"As": -1.02, "Si": -0.34}, "in_equilibrium_with": ["solid FeAl₂ (structure by analogy)", "solid Fe₆AlSi₅ (structure by analogy)", "solid AlAs from the Materials Project"]}}, "ground_state": {"method": "r²SCAN", "program": "our DFT code", "energy_above_hull_meV_per_atom": 0, "magnetic_order": "none"}, "notes_on_the_results": {"notes": ["Aligned by the mean electrostatic potential, HSE06's valence-band top lies 0.25 eV below r²SCAN's, and its conduction-band bottom 0.35 eV above r²SCAN's, whose gap is 0.40 eV with the supercell's settings. Unless it is said below, a deep level stays put while those edges move, so its depth changes by that edge's shift.", "The level (+1/0) isn't settled: at a charge of 0, not every starting structure settled in the search for a distortion that traps its electron. It isn't known whether the defect can turn negative.", "At a charge of +1, it has 5 Fe at 2.28 to 2.50 Å, 1 Si at 2.52 Å and 1 Al at 2.81 Å, where Si had 5 Fe at 2.28 to 2.50 Å, 1 Si at 2.46 Å and 1 Al at 2.77 Å.", "These further numbers aren't settled. With a calculated band mass of 3.4 free-electron masses, a hydrogen-like model would bind the electron at a charge of 0 by roughly 0.025 eV.", "These numbers aren't settled, and are only for information. With the Fermi level at the valence-band top, the formation energy came out at 2.12 eV or less at a charge of 0. A bound isn't a run's energy, but that of the next charge with a weakly bound carrier added."]}, "run_times": {"this_property": ["Our DFT code, r²SCAN single point (16 atoms, 60 k-points): 6 s on 4 vCPUs (AMD EPYC).", "Our DFT code, HSE06 single point with band energies (16 atoms, 96 k-points, bands at 4 k-points): 4.7 min on 16 vCPUs (Intel Xeon).", "Our DFT code, r²SCAN single point with band energies (16 atoms, 112 k-points, bands at 4 k-points): 5 s on 16 vCPUs (AMD EPYC).", "Our DFT code, r²SCAN DFPT permittivity and Born charges with their ground state (16 atoms, 45 k-points): 81 s on 16 vCPUs (AMD EPYC).", "Our DFT code, r²SCAN DFPT Γ-point phonons with their ground state (16 atoms, 45 k-points): 42 s on 16 vCPUs (Intel Xeon).", "pydefect, finite-size charge corrections, 14 runs: 2 to 3 s each on 4 vCPUs, summing to 30 s.", "Its runs, timed or not, include those on the perfect crystal, and any on an element, but not those behind its hull of competing phases."]}}